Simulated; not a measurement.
{"material": "HfO2 with Y on 6.25% of the cation sites and compensating vacancies on 1.56% of the O sites, as a (001) film at -3% biaxial strain", "series": ["Fluorite oxides with 2 Y on cation sites and 1 anion vacancy, in a cell of 32 formula units, as a (001) film at -3% strain: the host changes", "HfO2 with 2 X on cation sites and 1 anion vacancy, in a cell of 32 formula units, as a (001) film at -3% strain: the element X changes", "HfO2 with 2 Y on cation sites and 1 anion vacancy, in a cell of 32 formula units, as a (001) film: the strain changes"], "method": "Plane-wave PAW DFT in our DFT code, with static nuclei, in a neutral periodic cell of 32 formula units, Hf30Y2O63. Structures were searched with the learned potential PET-MAD, which also proposed the steps, and relaxed on r²SCAN+rVV10's forces at the k-point (¼, ¼, ¼). Values in r²SCAN, PBEsol and LDA are each relaxed again in that functional, on its own lattice, and HSE06's are single points on the r²SCAN+rVV10 structures. Energies, gaps and charges are taken on four k-points that include Γ, after a search for lower electronic states, which also tries spin in the main method, and in the others if the gap is narrow. A gap is between the last filled and the first empty level there, a defect's included. The smooth cutoff is centred at 570 eV, or 510 eV in HSE06. The film is a bulk cell with no surfaces, whose plane is held at this strain from the same composition's stress-free polar phase (positive is tensile). It can stretch and shear out of that plane. The polar phase's long axis is a, its polar and spacer layers alternate along b, and its polar axis is c. Space groups are those of the pure oxides. Each phase was tested for a plateau by relaxing its atoms further, towards 0.001 eV/Å, and then its cell if they moved, and any fall of over 0.5 meV per formula unit was kept. The cations are in one fixed quasi-random arrangement. Coordinations are Hoppe's effective ones, with their weighted bond lengths. PET-MAD tried each compensating vacancy or guest anion on each site in turn, separately in each stress-free phase. The search for the tetragonal phase leans against forms in which Hf and Zr lose their eighth bond, and of two searches for a sevenfold phase, one that keeps it whole is preferred to one that half collapses. Each rival phase is clamped to the same plane, in the lowest of the orientations that fit it best. The polar phase has the film's named orientation, and is listed again in its own lowest one, which is the fair match for its rivals. Lattices are in the first one's axes. The orientations that are tried follow the pure phase's shape and symmetry, so with dopants or vacancies an untried one can lie lower. The other methods keep the main one's orientations, which needn't be their lowest, as the functionals differ in how far they favour a denser one. A phase that wasn't found may last in an orientation that fits less well. Two cells' levels are lined up by the mean electrostatic potential at their O atoms. There is no vibrational, surface or interface energy.", "known_errors": ["The checks against measurements give mean differences, for r²SCAN+rVV10 unless another method is named. Our marks were set beforehand. A value's is in brackets, and changes between compositions or stresses have to be within 50% of their size, with 80% going the right way.", "The polar phase's lattice constants, against measured ones of HfO2 with Ce, Y or Zr and of ZrO2: 0.6% off on 16 values (mark 1%). This met our marks.", "The HSE06 gap, against a film of Hf0.5Zr0.5O2: 6% too high on 1 value (mark 10%). This met our marks.", "The tetragonal phase's energy over the monoclinic's at 0 K, against the heats of that change in hot HfO2 and ZrO2: 28% too high on 2 values (mark 30%); the change is 98% off. This missed our marks.", "Whether the dopants with which one lab found a high remanent polarisation (Y, La, Sr, Ba, Nd, Sm and Er) favour polar over monoclinic HfO2, at 6.25%, more than those with a low one (Al, Ga, In, Mg, Co and Ni): 42 of 42 pairs go the right way. This met our marks. The order within either group wasn't tested.", "Which way HfO2's phases move with more Y, Sr, Ba, Mg or Ce, against experiment: 5 of 6 go the right way. This met our marks. The wrong one is Mg's.", "Other dopants weren't checked, nor the effects of vacancies or strain.", "VASP's r²SCAN+rVV10 differs by 6% on 23 energies (of 36 meV per formula unit on average).", "In undoped crystals, on 33 energies (of 47 meV per formula unit on average), the differences from the RPA are 6% for r²SCAN+rVV10, 33% for r²SCAN, 13% for PBEsol, 35% for LDA and 50% for HSE06.", "A doped cell's stress-free phases are searched twice, the second time harder. So a lower form may remain.", "Another quasi-random arrangement of the dopants changed 84 energies between phases by 24% on average, and 28 meV per formula unit at most."], "doubts": ["Some of these results are doubtful; see the notes after them."], "energy_over_the_polar_phase_meV_per_formula_unit": {"monoclinic (P2₁/c)": {"r²SCAN+rVV10": -22.7, "r²SCAN": -38.3, "PBEsol": -36.8, "LDA": -24.9, "HSE06": -42.6, "methods_agree_on_the_sign": "yes"}, "antipolar orthorhombic (Pbca)": {"r²SCAN+rVV10": -85.3, "r²SCAN": -79.9, "PBEsol": -77.7, "LDA": -81.1, "HSE06": -88.1, "methods_agree_on_the_sign": "yes"}, "tetragonal (P4₂/nmc)": {"r²SCAN+rVV10": 13.4, "r²SCAN": 18.4, "PBEsol": 10.4, "LDA": -3.1, "HSE06": 3.6, "methods_agree_on_the_sign": "no"}, "non-polar orthorhombic (Pbcn)": {"r²SCAN+rVV10": 26.0, "r²SCAN": -15.0, "PBEsol": 24.8, "HSE06": -41.2, "methods_agree_on_the_sign": "no among these, but there is no value in LDA"}, "best-oriented polar": {"r²SCAN+rVV10": -63.6, "r²SCAN": -61.5, "PBEsol": -60.3, "LDA": -63.2, "HSE06": -71.5, "methods_agree_on_the_sign": "yes"}}, "lowest_of_these": {"r²SCAN+rVV10": "antipolar", "r²SCAN": "antipolar", "PBEsol": "antipolar", "LDA": "antipolar", "HSE06": "antipolar"}, "changes": {"from": "HfO2 with Y on 6.25% of the cation sites and compensating vacancies on 1.56% of the O sites, as a (001) film at 0% biaxial strain", "the monoclinic (P2₁/c) phase's energy over that of the polar phase in the film's named orientation, in meV per formula unit": {"r²SCAN+rVV10": 4.7, "r²SCAN": 3.0, "PBEsol": 6.0, "LDA": 7.6, "HSE06": 4.4, "methods_agree_on_the_sign": "yes"}, "the antipolar orthorhombic (Pbca) phase's energy over that of the polar phase in the film's named orientation, in meV per formula unit": {"r²SCAN+rVV10": -70.7, "r²SCAN": -68.0, "PBEsol": -67.2, "LDA": -70.8, "HSE06": -77.9, "methods_agree_on_the_sign": "yes"}, "the tetragonal (P4₂/nmc) phase's energy over that of the polar phase in the film's named orientation, in meV per formula unit": {"methods_agree_on_the_sign": "yes", "note": "In the other case the tetragonal cell has lost many of its eighth bonds."}, "the best-oriented polar phase's energy over that of the polar phase in the film's named orientation, in meV per formula unit": {"r²SCAN+rVV10": -63.6, "r²SCAN": -61.5, "PBEsol": -60.3, "LDA": -63.2, "HSE06": -71.5, "methods_agree_on_the_sign": "yes"}, "the polar phase's gap, in eV": {"r²SCAN+rVV10": -0.04, "r²SCAN": -0.04, "PBEsol": -0.06, "LDA": -0.06, "HSE06": -0.05, "methods_agree_on_the_sign": "yes"}, "the polar phase's last filled and first empty levels, in eV": {"HSE06": [0.11, 0.07]}}, "phases": {"polar orthorhombic (Pca2₁)": {"search": "PET-MAD relaxed 17 starts, of which 17 kept this phase, and r²SCAN+rVV10 refined 1.", "r²SCAN+rVV10": {"a_b_c_A": [5.087, 4.883, 5.179], "angles_deg": [89.6, 89.9, 90.0], "volume_per_cation_site_A3": 32.16, "by_element": {"Y": {"coordination": 6.3, "bond_A": 2.229, "bader_charge_e": 2.23}, "Hf": {"coordination": 6.7, "bond_A": 2.105, "bader_charge_e": 2.72}, "O": {"coordination": 3.4, "bond_A": 2.108, "bader_charge_e": -1.36}}, "mean_anion_shifts_from_fluorite_A": {"tetragonal_along_a": 0.327, "polar_along_c": 0.29, "antipolar_along_c": 0.292}, "mean_stress_in_the_plane_GPa": -15.4, "rms_shift_from_the_pure_phase_A": 0.11}, "r²SCAN": {"a_b_c_A": [5.103, 4.894, 5.192], "angles_deg": [89.6, 89.9, 90.0]}, "PBEsol": {"a_b_c_A": [5.084, 4.882, 5.179], "angles_deg": [89.6, 89.9, 90.0]}, "LDA": {"a_b_c_A": [5.038, 4.843, 5.139], "angles_deg": [89.6, 89.9, 90.0]}, "gap_eV": {"r²SCAN+rVV10": 3.78, "r²SCAN": 3.87, "PBEsol": 3.36, "LDA": 3.32, "HSE06": 4.89}, "lowest_sites_found": [{"what": "anion vacancy", "bonded_sites": ["Hf", "Hf", "Y"], "nearest_dopant_A": 2.0}]}, "monoclinic (P2₁/c)": {"search": "PET-MAD relaxed 20 starts, of which 20 kept this phase, and r²SCAN+rVV10 refined 4.", "r²SCAN+rVV10": {"a_b_c_A": [5.087, 4.883, 5.391], "angles_deg": [97.6, 90.0, 90.0], "volume_per_cation_site_A3": 33.19, "by_element": {"Y": {"coordination": 6.1, "bond_A": 2.208, "bader_charge_e": 2.21}, "Hf": {"coordination": 6.5, "bond_A": 2.098, "bader_charge_e": 2.71}, "O": {"coordination": 3.4, "bond_A": 2.102, "bader_charge_e": -1.36}}, "mean_stress_in_the_plane_GPa": -14.5}, "r²SCAN": {"a_b_c_A": [5.103, 4.894, 5.423], "angles_deg": [97.7, 90.0, 90.0]}, "PBEsol": {"a_b_c_A": [5.084, 4.882, 5.408], "angles_deg": [97.9, 90.0, 90.0]}, "LDA": {"a_b_c_A": [5.038, 4.843, 5.352], "angles_deg": [97.9, 90.0, 90.0]}, "gap_eV": {"r²SCAN+rVV10": 3.98, "r²SCAN": 4.06, "PBEsol": 3.54, "LDA": 3.47, "HSE06": 5.1}, "last_filled_and_first_empty_levels'_shifts_from_the_polar_phase_eV": {"HSE06": [-0.14, 0.07]}, "lowest_sites_found": [{"what": "anion vacancy", "bonded_sites": ["Hf", "Hf", "Y"], "nearest_dopant_A": 2.0}]}, "antipolar orthorhombic (Pbca)": {"search": "PET-MAD relaxed 18 starts, of which 18 kept this phase, and r²SCAN+rVV10 refined 1.", "r²SCAN+rVV10": {"a_b_c_A": [5.087, 4.883, 5.287], "angles_deg": [90.0, 90.3, 90.0], "volume_per_cation_site_A3": 32.84, "by_element": {"Y": {"coordination": 6.9, "bond_A": 2.274, "bader_charge_e": 2.25}, "Hf": {"coordination": 6.6, "bond_A": 2.12, "bader_charge_e": 2.72}, "O": {"coordination": 3.4, "bond_A": 2.124, "bader_charge_e": -1.37}}, "mean_stress_in_the_plane_GPa": -4.3}, "r²SCAN": {"a_b_c_A": [5.103, 4.894, 5.298], "angles_deg": [90.0, 90.3, 90.0]}, "PBEsol": {"a_b_c_A": [5.084, 4.882, 5.286], "angles_deg": [90.0, 90.3, 90.0]}, "LDA": {"a_b_c_A": [5.038, 4.843, 5.244], "angles_deg": [90.0, 90.3, 90.0]}, "gap_eV": {"r²SCAN+rVV10": 4.31, "r²SCAN": 4.38, "PBEsol": 3.81, "LDA": 3.76, "HSE06": 5.42}, "last_filled_and_first_empty_levels'_shifts_from_the_polar_phase_eV": {"HSE06": [-0.2, 0.32]}, "lowest_sites_found": [{"what": "anion vacancy", "bonded_sites": ["Hf", "Hf", "Hf", "Hf"], "nearest_dopant_A": 4.1}]}, "tetragonal (P4₂/nmc)": {"search": "PET-MAD relaxed 19 starts, of which 18 kept this phase, and r²SCAN+rVV10 refined 2.", "r²SCAN+rVV10": {"a_b_c_A": [5.087, 4.883, 5.205], "volume_per_cation_site_A3": 32.33, "by_element": {"Y": {"coordination": 7.6, "bond_A": 2.29, "bader_charge_e": 2.25}, "Hf": {"coordination": 6.7, "bond_A": 2.125, "bader_charge_e": 2.73}, "O": {"coordination": 3.4, "bond_A": 2.133, "bader_charge_e": -1.37}}, "mean_stress_in_the_plane_GPa": -9.9, "rms_shift_from_the_pure_phase_A": 0.12, "share_of_Hf_and_Zr_with_eight_bonds_of_those_that_vacancies_allow": 0.95}, "r²SCAN": {"a_b_c_A": [5.103, 4.894, 5.232], "angles_deg": [90.1, 90.1, 90.0]}, "PBEsol": {"a_b_c_A": [5.084, 4.882, 5.197]}, "LDA": {"a_b_c_A": [5.038, 4.843, 5.133], "angles_deg": [90.1, 90.1, 90.0]}, "gap_eV": {"r²SCAN+rVV10": 4.59, "r²SCAN": 4.59, "PBEsol": 4.08, "LDA": 4.12, "HSE06": 5.73}, "last_filled_and_first_empty_levels'_shifts_from_the_polar_phase_eV": {"HSE06": [-0.06, 0.77]}, "lowest_sites_found": [{"what": "anion vacancy", "bonded_sites": ["Hf", "Hf", "Hf", "Hf"], "nearest_dopant_A": 4.1}]}, "non-polar orthorhombic (Pbcn)": {"search": "PET-MAD relaxed 17 starts, of which 17 kept this phase, and r²SCAN+rVV10 refined 1.", "r²SCAN+rVV10": {"a_b_c_A": [5.087, 4.883, 5.757], "volume_per_cation_site_A3": 35.75, "by_element": {"Y": {"coordination": 5.4, "bond_A": 2.211, "bader_charge_e": 2.25}, "Hf": {"coordination": 5.7, "bond_A": 2.064, "bader_charge_e": 2.72}, "O": {"coordination": 2.9, "bond_A": 2.07, "bader_charge_e": -1.37}}, "mean_stress_in_the_plane_GPa": -6.8}, "r²SCAN": {"a_b_c_A": [5.103, 4.894, 5.803]}, "PBEsol": {"a_b_c_A": [5.084, 4.882, 5.77]}, "gap_eV": {"r²SCAN+rVV10": 3.78, "r²SCAN": 3.83, "PBEsol": 3.45, "HSE06": 4.88}, "last_filled_and_first_empty_levels'_shifts_from_the_polar_phase_eV": {"HSE06": [-0.35, -0.36]}, "lowest_sites_found": [{"what": "anion vacancy", "bonded_sites": ["Hf", "Hf", "Y"], "nearest_dopant_A": 2.0}]}, "best-oriented polar": {"search": "PET-MAD relaxed 18 starts, of which 18 kept this phase, and r²SCAN+rVV10 refined 1.", "r²SCAN+rVV10": {"a_b_c_A": [5.087, 4.883, 5.305], "angles_deg": [90.1, 89.9, 90.0], "volume_per_cation_site_A3": 32.95, "by_element": {"Y": {"coordination": 6.3, "bond_A": 2.245, "bader_charge_e": 2.23}, "Hf": {"coordination": 6.7, "bond_A": 2.12, "bader_charge_e": 2.72}, "O": {"coordination": 3.4, "bond_A": 2.123, "bader_charge_e": -1.37}}, "mean_stress_in_the_plane_GPa": -5.3}, "r²SCAN": {"a_b_c_A": [5.103, 4.894, 5.32], "angles_deg": [90.1, 89.9, 90.0]}, "PBEsol": {"a_b_c_A": [5.084, 4.882, 5.302], "angles_deg": [90.1, 89.9, 90.0]}, "LDA": {"a_b_c_A": [5.038, 4.843, 5.257], "angles_deg": [90.1, 89.9, 90.0]}, "gap_eV": {"r²SCAN+rVV10": 3.86, "r²SCAN": 3.95, "PBEsol": 3.44, "LDA": 3.38, "HSE06": 4.97}, "last_filled_and_first_empty_levels'_shifts_from_the_polar_phase_eV": {"HSE06": [-0.15, -0.08]}}}, "r²SCAN+rVV10_structure_of_the_polar_phase": {"cell_A": [[10.175, 0.0, 0.0], [0.0, 9.767, 0.0], [0.015, 0.065, 10.357]], "fractional_positions": {"Y": "0.0131 0.0046 0.0047; 0.2370 0.5085 0.2585", "Hf": "0.0168 0.0108 0.4982; 0.9813 0.2429 0.2498; 0.9804 0.2399 0.7499; 0.0172 0.5111 0.0003; 0.0151 0.5124 0.5029; 0.9842 0.7396 0.2500; 0.9810 0.7388 0.7487; 0.2355 0.0161 0.2537; 0.2306 0.0074 0.7465; 0.2607 0.2322 0.9829; 0.2662 0.2396 0.5037; 0.2318 0.5104 0.7485; 0.2662 0.7401 0.9967; 0.2660 0.7437 0.5014; 0.5163 0.0092 0.0039; 0.5183 0.0075 0.5035; 0.5013 0.2352 0.2589; 0.4847 0.2395 0.7516; 0.5141 0.5117 0.9961; 0.5141 0.5138 0.4970; 0.4815 0.7436 0.2475; 0.4825 0.7402 0.7492; 0.7396 0.0077 0.2505; 0.7335 0.0092 0.7520; 0.7669 0.2417 0.9998; 0.7693 0.2416 0.5022; 0.7298 0.5135 0.2486; 0.7307 0.5100 0.7477; 0.7677 0.7368 0.9954; 0.7667 0.7407 0.4994", "O": "0.1393 0.1576 0.1279; 0.1226 0.1568 0.3751; 0.1268 0.1495 0.6228; 0.1232 0.1511 0.8660; 0.0669 0.4092 0.1779; 0.1828 0.4154 0.4540; 0.0600 0.4167 0.6907; 0.1901 0.4157 0.9403; 0.1244 0.6593 0.1214; 0.1192 0.6516 0.3777; 0.1291 0.6496 0.6249; 0.1199 0.6454 0.8724; 0.0659 0.9200 0.2072; 0.1908 0.9217 0.4387; 0.0631 0.9120 0.6792; 0.1902 0.9086 0.9219; 0.3809 0.1379 0.1289; 0.3757 0.1065 0.3765; 0.3811 0.1040 0.6250; 0.3713 0.0961 0.8737; 0.4192 0.3521 0.4074; 0.3132 0.3346 0.6865; 0.4318 0.3378 0.9324; 0.3809 0.6066 0.1214; 0.3740 0.6155 0.3796; 0.3781 0.6010 0.6247; 0.3697 0.6025 0.8720; 0.3192 0.8514 0.1717; 0.4351 0.8437 0.4290; 0.3163 0.8375 0.6800; 0.4403 0.8359 0.9325; 0.6351 0.1467 0.1275; 0.6252 0.1459 0.3803; 0.6310 0.1490 0.6277; 0.6166 0.1477 0.8788; 0.5480 0.4136 0.1788; 0.6762 0.4082 0.4265; 0.5621 0.4114 0.6767; 0.6820 0.4121 0.9298; 0.6280 0.6493 0.1238; 0.6195 0.6506 0.3732; 0.6268 0.6484 0.6220; 0.6207 0.6487 0.8718; 0.5641 0.9196 0.1874; 0.6871 0.9129 0.4328; 0.5637 0.9135 0.6834; 0.6845 0.9150 0.9369; 0.8777 0.1109 0.1318; 0.8712 0.1032 0.3775; 0.8794 0.1012 0.6246; 0.8634 0.1088 0.8715; 0.8089 0.3419 0.1842; 0.9330 0.3411 0.4316; 0.8130 0.3388 0.6799; 0.9377 0.3358 0.9356; 0.8774 0.6010 0.1235; 0.8674 0.6021 0.3724; 0.8765 0.6019 0.6239; 0.8689 0.5938 0.8722; 0.8187 0.8402 0.1744; 0.9361 0.8359 0.4351; 0.8111 0.8364 0.6814; 0.9300 0.8277 0.9217"}}, "notes_on_the_results": {"doubts": ["In LDA, the Pbcn phase relaxed to a structure nearer to the polar phase. It ended 0.10 Å rms from the pure polar phase, with 0 atoms over 0.7 Å from its sites, and 6% of the way to the antipolar phase."]}, "run_times": ["one phase's search with PET-MAD, and its r²SCAN+rVV10 relaxations in our DFT code, 5 runs (95 atoms): 661 to 1,658 s each on 4 vCPUs (AMD EPYC).", "one phase's search with PET-MAD, and its r²SCAN+rVV10 relaxations in our DFT code, 5 runs (95 atoms): 1,033 to 1,772 s each on 8 vCPUs (AMD EPYC).", "tighter r²SCAN+rVV10 relaxations of the phases in our DFT code, 7 runs (95 atoms): 59 to 303 s each on 8 vCPUs (AMD EPYC 9755, Intel Xeon, Intel Xeon 6975P-C).", "one phase's r²SCAN+rVV10 relaxations in our DFT code as a clamped film, with starts and steps from PET-MAD, 6 runs (95 atoms): 134 to 693 s each on 8 vCPUs (AMD EPYC 9755, Intel Xeon, Intel Xeon 6975P-C).", "r²SCAN+rVV10 single points in our DFT code, with a search for lower electronic states and Bader charges (95 atoms): 3,142 s on 8 vCPUs (AMD EPYC 9755).", "the phases, bands and saddle relaxed again in r²SCAN, in our DFT code, with steps from PET-MAD (95 atoms): 2,890 s on 8 vCPUs (AMD EPYC 9755).", "tighter r²SCAN relaxations of the phases in our DFT code (95 atoms): 371 s on 8 vCPUs (AMD EPYC 9755).", "r²SCAN single points in our DFT code, with a search for lower electronic states (95 atoms): 1,007 s on 8 vCPUs (AMD EPYC 9755).", "the phases, bands and saddle relaxed again in PBEsol, in our DFT code, with steps from PET-MAD (95 atoms): 1,834 s on 8 vCPUs (AMD EPYC 9755).", "tighter PBEsol relaxations of the phases in our DFT code (95 atoms): 267 s on 8 vCPUs (AMD EPYC 9755).", "PBEsol single points in our DFT code, with a search for lower electronic states (95 atoms): 271 s on 8 vCPUs (AMD EPYC 9755).", "the phases, bands and saddle relaxed again in LDA, in our DFT code, with steps from PET-MAD (95 atoms): 2,695 s on 8 vCPUs (AMD EPYC 9755).", "tighter LDA relaxations of the phases in our DFT code (95 atoms): 216 s on 8 vCPUs (AMD EPYC 9755).", "LDA single points in our DFT code, with a search for lower electronic states (95 atoms): 292 s on 8 vCPUs (AMD EPYC 9755).", "HSE06 single points in our DFT code, with a search for lower electronic states (95 atoms): 86 s on one H100."]}